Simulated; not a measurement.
{"formula": "SrAgAuIn", "space_group": "R3m", "property": "plasma frequency and Fermi velocity", "method": {"name": "r²SCAN", "program": "The DFT code and BoltzTraP2 26.3.1", "known_error": "In our tests on 28 metals, its plasma frequencies missed the measured ones by 13% in the median and were mostly too high, most of all in the magnets Fe and FeSn, at 1.7 and 2.6 times the measured."}, "notes": ["BoltzTraP2 interpolated the bands from 550 irreducible k-points. The sums over the Fermi surface are at 300 K, without spin–orbit coupling. The plasma frequency is Drude's, unscreened. All electrons are taken to have one mean free path λ, which isn't calculated. Correlations that make electrons heavier are left out."], "structure": {"cell": {"a": 4.78, "c": 15.636}, "sites": [["Sr", "3a", 0, 0, 0], ["Ag", "3a", 0, 0, 0.2046], ["Au", "3a", 0, 0, 0.794], ["In", "3a", 0, 0, 0.4936]], "relaxed_in": "r²SCAN", "starting_structure": "a calculated one from the Alexandria database"}, "values": {"plasma_frequency_eV": 5.83, "rms_fermi_velocity_1e5_m_per_s": 8.73, "resistivity_times_mean_free_path_1e-16_ohm_m2": 13.4, "lowest_plasma_frequency_eV": 4.12, "highest_plasma_frequency_eV": 6.52, "resistivity_times_mean_free_path_along_best_axis_1e-16_ohm_m2": 11.3, "resistivity_times_mean_free_path_along_worst_axis_1e-16_ohm_m2": 21.1}, "ground_state": {"method": "r²SCAN", "program": "dft", "energy_above_hull_meV_per_atom": 79, "magnetic_order": "none"}, "notes_on_the_results": {"notes": ["The plasma frequency is 6.52 eV in the ab plane and 4.12 along c, with a root mean square of 5.83. On their own k-mesh, these sums have 0.44 states per eV and atom at the Fermi level.", "The resistivity times λ is 11.3 × 10⁻¹⁶ Ω m² in the ab plane and 21.1 along c, with a harmonic mean of 13.4."]}, "run_times": {"this_property": ["r²SCAN single point with band energies, 4 runs (4 atoms, 448 k-points): from 14 s (bands at 80 k-points) to 36 s (bands at 320 k-points) on 4 vCPUs (AMD EPYC), summing to 1.8 min.", "r²SCAN single point with band energies (4 atoms, 448 k-points, bands at 550 k-points): 14 s on 16 vCPUs (AMD EPYC).", "BoltzTraP2, band interpolation and Boltzmann transport, 3 runs (4 atoms, 3 bands): from 9 s (208 irreducible k-points) to 10 s (550 irreducible k-points) on 4 vCPUs (AMD EPYC), summing to 29 s.", "Together these used 13 vCPU-minutes."]}}